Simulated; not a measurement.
{"formula": "FeTi3Sn2(PO4)6", "space_group": "P1", "property": "Bader charges", "method": {"name": "r²SCAN+U (U = 2.5 eV on Fe and 1.4 eV on Ti), with Bader's analysis of the density", "program": "our DFT code", "known_error": "In our tests on over 100 crystals, our DFT code's and VASP's mean charges of an element differed by 0.01 e in the median, and by about 0.3 e at most, in perchlorates, where our DFT code's match a calculation with all the electrons."}, "notes": ["Sites are numbered by element in the order of the structure's list, and are given only where an element's atoms differ by 0.05 e or more.", "A Bader charge is not an oxidation state: in a salt it's usually smaller, and in an alloy it also counts how the atoms share the space.", "Our own script averages the atoms' charges, and gives any maximum of the density on a bond between two like atoms of a non-metal or metalloid to those atoms.", "The values leave out spin–orbit coupling.", "The remaining notes are on the crystal's structure and ground state.", "In our tests on oxides, the gap in r²SCAN with a U missed measured ones by 0.5 eV on average, and was about as often too wide as too narrow.", "r²SCAN+U can choose the wrong magnetic order, or give one to a crystal that really has none.", "With a U, an order of the d orbitals can distort a crystal far more than it really does."], "caution": "The crystal's structure or ground state is in some doubt; see the notes after the results.", "values": {"mean_charges_e": {"Fe": 1.57, "Ti": 2.5, "Sn": 1.54, "P": 3.9, "O": -1.48}, "charges_of_unlike_sites_e": {"Ti1": 2.52, "Ti2": 2.52, "Ti3": 2.46, "O1": -1.53, "O2": -1.53, "O3": -1.52, "O4": -1.49, "O5": -1.47, "O6": -1.46, "O7": -1.45, "O8": -1.51, "O9": -1.51, "O10": -1.51, "O11": -1.4, "O12": -1.5, "O13": -1.45, "O14": -1.5, "O15": -1.45, "O16": -1.53, "O17": -1.51, "O18": -1.4, "O19": -1.49, "O20": -1.4, "O21": -1.49, "O22": -1.47, "O23": -1.5, "O24": -1.51}, "mean_basin_volumes_Å3": {"Fe": 9.8, "Ti": 6.8, "Sn": 24.2, "P": 2.8, "O": 15.7}}, "structure": {"cell": {"a": 8.374, "b": 8.376, "c": 9.143, "alpha": 90.04, "beta": 117.13, "gamma": 119.96}, "sites": [["Fe", "1a", 0, 0, 0], ["Ti", "1a", 0.0244, 0.5127, 0.5374], ["Ti", "1a", 0.6107, 0.3056, 0.9181], ["Ti", "1a", 0.6307, 0.8163, 0.4467], ["Sn", "1a", 0.2641, 0.1332, 0.3976], ["Sn", "1a", 0.3534, 0.6774, 0.029], ["P", "1a", 0.1038, 0.4172, 0.2267], ["P", "1a", 0.1111, 0.2061, 0.733], ["P", "1a", 0.5246, 0.9062, 0.7315], ["P", "1a", 0.5404, 0.1235, 0.2286], ["P", "1a", 0.8099, 0.6882, 0.2271], ["P", "1a", 0.8231, 0.619, 0.732], ["O", "1a", 0.0037, 0.8024, 0.8784], ["O", "1a", 0.0697, 0.2033, 0.8771], ["O", "1a", 0.0732, 0.2189, 0.2056], ["O", "1a", 0.1226, 0.4769, 0.3932], ["O", "1a", 0.1492, 0.3889, 0.6796], ["O", "1a", 0.2884, 0.7614, 0.6778], ["O", "1a", 0.307, 0.1973, 0.7811], ["O", "1a", 0.3255, 0.571, 0.2466], ["O", "1a", 0.3526, 0.134, 0.2082], ["O", "1a", 0.4916, 0.9212, 0.2475], ["O", "1a", 0.5366, 0.8866, 0.5662], ["O", "1a", 0.5582, 0.1425, 0.0705], ["O", "1a", 0.58, 0.1105, 0.7791], ["O", "1a", 0.6529, 0.5133, 0.0686], ["O", "1a", 0.6648, 0.4687, 0.7775], ["O", "1a", 0.6712, 0.8683, 0.8753], ["O", "1a", 0.6763, 0.7564, 0.2475], ["O", "1a", 0.6805, 0.6532, 0.5678], ["O", "1a", 0.7479, 0.2698, 0.3948], ["O", "1a", 0.9143, 0.0292, 0.5682], ["O", "1a", 0.9146, 0.6453, 0.3926], ["O", "1a", 0.9172, 0.5303, 0.6791], ["O", "1a", 0.9271, 0.4163, 0.0689], ["O", "1a", 0.9876, 0.8561, 0.2067]], "relaxed_in": "r²SCAN+U (U = 2.5 eV on Fe and 1.4 eV on Ti)", "starting_structure": "a calculated one from the Materials Project"}, "ground_state": {"method": "r²SCAN+U", "program": "our DFT code", "energy_above_hull_meV_per_atom": 5, "magnetic_order": "ferromagnetic", "kind_of_order_is_decided_in_this_method": false}, "notes_on_the_results": {"notes": ["The remaining notes are on the crystal's structure and ground state.", "The crystal's structure is within 0.1 Å of space group R3.", "The crystal's relaxation began in space group R3 with 36 atoms in the primitive cell, and didn't keep that symmetry.", "The magnetic order is undecided, since the lowest states are too close to rank with confidence. The spins lie 8.4 Å or more apart and hardly couple, so they would be paramagnetic at all but the lowest temperatures."]}, "run_times": {"this_property": ["Our DFT code, r²SCAN+U single point with Bader charges (36 atoms, 80 k-points, spin-polarised): 4.2 min on 16 vCPUs (AMD EPYC)."]}}